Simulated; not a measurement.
{"formula": "MgSe", "space_group": "P6_3mc", "property": "point defect", "of": {"defect": "Sc on Mg's site"}, "method": {"name": "r²SCAN+rVV10 supercell at one k-point, searched from several starting structures in PBEsol, corrected for its size, and set against HSE06's band edges", "program": "VASP 6.6.1, with our DFT code for the band edges and the permittivity, and pydefect 0.10.1 for the correction", "known_error": "Twenty donors' levels were 0.15 eV from measured ones on average, but the seven deeper than 0.1 eV were 0.4 off and the worst 1.4; formation energies were 0.5 eV off for Schottky and Frenkel pairs, nearly all in halides, and a like calculation of neutral oxygen vacancies was 0.8 eV off."}, "notes": ["Charges from +1 to −3 were calculated, in a supercell of 48 atoms whose images lie 10.8 Å apart. There, at one mean-value k-point, away from Γ, VASP relaxed 17 defect structures with PBEsol, and then, with r²SCAN+rVV10, the best at each charge that the defect held. A relaxation stops, often at its first step in the second functional, once it is predicted to gain under 4 meV more in the first or 8 meV in the second, and that gain is counted. One that runs out of steps may have up to 50 meV left. The size correction (after Kumagai and Oba) uses a static permittivity of 6.5 to 7.0 by axis.", "Where Sc has a partly filled d or f shell, its levels are less sure, since r²SCAN misplaces such a shell.", "The remaining notes are on the crystal's structure and ground state.", "A real form can lie above another if it is made at high pressure or temperature. DFT can also misrank two forms, as r²SCAN puts rutile above anatase, and hcp Co above bcc.", "The gap in r²SCAN+rVV10 is typically 20 to 30% too narrow, by our tests."], "caution": "Some of these results are doubtful; see the notes after them.", "structure": {"cell": {"a": 4.208, "c": 6.791}, "sites": [["Mg", "2b", "1/3", "2/3", 0], ["Se", "2b", "1/3", "2/3", 0.3787]], "relaxed_in": "r²SCAN+rVV10", "starting_structure": "a calculated one from the Materials Project"}, "values": {"host_band_gap_eV": 3.69, "stable_charges": [1, 0], "further_charges_may_be_stable": true, "transition_levels": [{"charges": "+1/0", "above_valence_band_eV": null, "below_conduction_band_eV": null}], "formation_energy_with_fermi_level_at_valence_band_top_eV": {"+1": -1.71, "0": null}, "formation_energy_with_fermi_level_in_mid_gap_eV": 0.14, "growth_for_these_energies": {"favours_the_defect": "most", "chemical_potentials_from_elements_at_0_K_eV": {"Sc": -0.83, "Mg": 0.0}, "in_equilibrium_with": ["elemental Mg", "solid Sc₅Se₆ from Alexandria"]}, "unpaired_electrons": {"+1": 0, "0": 1}}, "ground_state": {"method": "r²SCAN+rVV10", "program": "our DFT code", "energy_above_hull_meV_per_atom": 19, "magnetic_order": "none"}, "notes_on_the_results": {"notes": ["Aligned by the mean electrostatic potential, HSE06's valence-band top lies 0.33 eV below r²SCAN+rVV10's, and its conduction-band bottom 0.03 eV above r²SCAN+rVV10's, whose gap is 3.32 eV with the supercell's settings. Unless it is said below, a deep level stays put while those edges move, so its depth changes by that edge's shift.", "It isn't known whether the defect can turn negative.", "At a charge of +1, it has 4 Se at 2.57 Å, where Mg had 4 Se at 2.57 Å. At a charge of 0 the defect has the localised electron. 93% of its orbital is on one Sc. The Sc's 4 bonds to Se, of 2.57 Å, lengthen by 0.12 Å.", "The following capture's numbers are only for information, and aren't settled, since the energy of one of its two charges isn't. At a charge of 0 the defect can capture a hole from the valence-band top, which frees 2.51 eV. The atoms then move, by 2.4 amu^½ Å in mass-weighted distance, and give 0.47 eV to phonons, so the emission peaks at 2.04 eV. Of that relaxation, 0.16 eV is the correction for the cell's size, mostly for the ions' polarisation beyond it. The motion and its forces are only those within the cell. By the forces that set off that motion, the phonons' mean energy is 30 meV, and so the Huang–Rhys factor is 16. That makes the band 0.28 eV wide at half its height in the cold, and 0.39 eV at 300 K. The two states' parabolas cross 2.2 eV up, which is the classical barrier to capture without light. Any error in HSE06's gap passes into these energies.", "At a charge of 0 the electron settles deeply on Sc, whose empty d levels r²SCAN may put far too low, so that charge's energy and levels aren't settled.", "These numbers aren't settled, and are only for information. With the Fermi level at the valence-band top, the formation energy came out at 0.81 eV at a charge of 0. A localised carrier's energy is from an orbital of the distorted cell without it, and moves with its band edge from r²SCAN to HSE06. Counted from the valence-band top, the runs put the level (+1/0) at 2.51 eV.", "With the Fermi level at the valence-band top, the formation energy is 5.77 eV at a charge of −1, 10.34 eV at −2 and 15.47 eV at −3. By these runs those charges are never stable, and in a larger cell the defect may not keep them.", "With the Fermi level less than 1.71 eV above the valence-band top its energy is below zero, so it would form until it had pushed the Fermi level back.", "Only the nearest neighbours are listed, so longer bonds may be left out. HSE06 often makes so wide a gap too narrow, by a few tenths of an eV or, in the widest, by over 2 eV, so levels may lie further from one edge or both than is given, and one just inside the true gap may be missed. The edges' error also passes into the formation energies of charged states, and of those with a shallow or localised carrier.", "The remaining notes are on the crystal's structure and ground state.", "The crystal lies 19 meV per atom above another structure of this formula, a measured one (COD 9008673) in space group Fm-3m."]}, "run_times": {"this_property": ["Our DFT code, r²SCAN single point, 2 runs (4 atoms): 3 s (144 k-points) and 4 s (486 k-points) on 4 vCPUs (AMD EPYC).", "Our DFT code, r²SCAN single point with band energies, 3 runs (4 atoms): from 2 s (144 k-points, bands at 3 k-points) to 5 s (144 k-points, bands at 64 k-points) on 4 vCPUs (AMD EPYC), summing to 10 s.", "Our DFT code, HSE06 single point with band energies (4 atoms, 75 k-points, bands at 1 k-point): 11 s on 16 vCPUs (Intel Xeon).", "Our DFT code, r²SCAN DFPT Γ-point phonons, permittivity and Born charges with their ground state (4 atoms, 144 k-points, 144-point k-mesh for the field's response in a reduced basis): 48 s on 4 vCPUs (AMD EPYC).", "pydefect, finite-size charge corrections, 24 runs: 2 to 3 s each on 4 vCPUs (Intel Xeon), summing to 49 s.", "Its runs, timed or not, include those on the perfect crystal, and any on an element, but not those behind its hull of competing phases."]}}